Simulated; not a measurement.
{"formula": "KCdGeAs2", "space_group": "P-1", "property": "surface energy and band edges", "of": {"face": "(0 1 0)", "termination": "Cd, with 2 As at 0.21 Å beneath it as cut"}, "method": {"name": "r²SCAN+rVV10 on a slab, with HSE06 for the band edges that are marked so", "program": "dft", "known_error": "In our tests on ten faces, ionisation energies were on average 0.4 eV off in HSE06 and 0.8 in r²SCAN, and up to 1.1 and 1.7 too low (MgO), and seven faces' affinities 0.3 and 0.4 eV off on average, and up to 0.9 and 1.2; the surface energy is untested."}, "notes": ["The slab is bare and stoichiometric. A learned potential (PET-OMat) chose its cut and starting positions, from which r²SCAN+rVV10 relaxed it, with its middle held. A reconstruction may have been missed."], "caution": "The crystal's structure or ground state is in some doubt; see the notes after the results.", "values": {"surface_energy_J_per_m2": 0.44, "ionisation_energy_eV": 3.93, "electron_affinity_eV": 2.91, "ionisation_energy_hse06_eV": 4.04, "electron_affinity_hse06_eV": 2.72, "gap_at_face_eV": 1.03, "tensile_surface_stress_averaged_over_directions_N_per_m": 0.0, "outer_atoms_move_out_from_slab_middle_A": {"Cd": -0.09}}, "structure": {"cell": {"a": 7.96, "b": 8.376, "c": 8.704, "alpha": 71.16, "beta": 75.23, "gamma": 73.76}, "sites": [["K", "2i", 0.0442, 0.2299, 0.1777], ["K", "2i", 0.0601, 0.1942, 0.6899], ["Cd", "2i", 0.4749, 0.8286, 0.6664], ["Cd", "2i", 0.4934, 0.8987, 0.1855], ["Ge", "2i", 0.3397, 0.5515, 0.5268], ["Ge", "2i", 0.4537, 0.5857, 0.0995], ["As", "2i", 0.2494, 0.4444, 0.3333], ["As", "2i", 0.2577, 0.8704, 0.465], ["As", "2i", 0.2704, 0.4088, 0.8206], ["As", "2i", 0.291, 0.8725, 0.9666]], "relaxed_in": "r²SCAN+rVV10", "starting_structure": "a measured one from the Crystallography Open Database", "slab": {"atoms": 60, "thickness_A": 23.2, "surface_cell": {"a": 7.96, "b": 8.7, "gamma": 104.8}}}, "ground_state": {"method": "r²SCAN+rVV10", "program": "dft", "energy_above_hull_meV_per_atom": 0, "magnetic_order": "none"}, "notes_on_the_results": {"notes": ["The cut breaks 9.0 K–As (3.43 to 3.62 Å) and 3.0 Cd–As (2.72 Å) bonds per nm², besides 6.0 Cd–Cd (3.06 to 3.39 Å), 3.0 Cd–As (3.48 Å) and 3.0 K–As (3.82 Å) contacts, for the two new faces together.", "The remaining notes are on the crystal's structure and ground state.", "At its size, the gap in r²SCAN+rVV10 is typically 20 to 40% too narrow, by our tests, and can be under half the real one."]}, "run_times": {"this_property": ["The learned potential PET-OMat, first guess at the structure, which DFT may not use (20 atoms): 11 s on 4 vCPUs (AMD EPYC).", "The learned potential PET-OMat, screening and relaxations of candidate slabs, 3 runs (at most 128 atoms): from 87 s (1 face) to 8.5 min (14 faces) on 16 vCPUs (AMD EPYC), summing to 11 min.", "r²SCAN+rVV10 relaxation in a fixed cell, 2 runs (40 atoms, 4 k-points, cell with vacuum, 6 steps): 1.8 to 2.6 min each on 4 vCPUs (Intel Xeon).", "r²SCAN+rVV10 relaxation in a fixed cell (40 atoms, 6 k-points, cell with vacuum, 6 steps): 38 s on 16 vCPUs (AMD EPYC).", "r²SCAN+rVV10 single point, 3 runs: from 15 s (20 atoms, 36 k-points) to 34 s (40 atoms, 9 k-points, cell with vacuum) on 16 vCPUs, summing to 75 s.", "r²SCAN+rVV10 single point, 2 runs (20 atoms, 36 k-points): 42 to 68 s each on 4 vCPUs (Intel Xeon).", "r²SCAN+rVV10 single point (40 atoms, 9 k-points, cell with vacuum): 3 s on one H100 GPU.", "r²SCAN+rVV10 relaxation in a fixed cell, 3 runs (60 atoms, cell with vacuum): from 27 s (4 k-points, 2 steps) to 59 s (6 k-points, 5 steps) on 16 vCPUs, summing to 2.2 min.", "r²SCAN+rVV10 single point, 6 runs (cell with vacuum): from 13 s (40 atoms, 4 k-points) to 54 s (60 atoms, 9 k-points) on 16 vCPUs, summing to 2.9 min.", "r²SCAN+rVV10 single point with band energies, 5 runs: from 5 s (20 atoms, 18 k-points, bands at 1 k-point) to 2.3 min (60 atoms, 9 k-points, bands at 20 k-points, cell with vacuum) on 16 vCPUs, summing to 6.0 min.", "HSE06 single point with band energies (20 atoms, 24 k-points, bands at 4 k-points): 45 s on 32 vCPUs (AMD EPYC).", "HSE06 single point, 3 runs (40 atoms, 4 k-points, cell with vacuum): 73 to 82 s each on 16 vCPUs (AMD EPYC), summing to 3.9 min.", "Together these used 8.4 vCPU-hours and 3 s of an H100.", "These runs were for 3 cuts of its faces together."]}}